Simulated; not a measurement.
{"formula": "LiZnSb", "space_group": "P6_3mc", "property": "orbital make-up of the electronic states", "method": {"name": "r²SCAN, with Löwdin's projections of the states", "program": "our DFT code", "known_error": "In our tests on 61 crystals, our DFT code and VASP agreed within 0.05 eV on a centre and 1 point on a share nine times in ten, but another choice of orbitals often changes a share by 10 to 60% of itself, and typically moves a centre by 0.1 eV, or by 0.3 for an early metal's d and 0.7 for a metal's p."}, "notes": ["Our DFT code projects the states on free atoms' orbitals, made orthogonal by Löwdin's method, and our own script averages over energy, so counts and shares are approximate.", "A shell's centre is the mean energy of the middle 80% of its filled states, over all its element's atoms, and its marks are the means around their 10% and 90% points. Its count includes its share of the bonds, so a formally empty shell has one too.", "In our tests against measurement (in arXiv:1505.05245 and arXiv:2007.11150), r²SCAN put the d states of Zn and Cd 1.6 to 3.2 eV too high.", "Energies are from the valence-band top, and states are counted down to −17 eV. A shell may have gaps between its marks, so its centre is a mean and needn't be a level. Weight in a distant band can pull a mark far out, and the centre too.", "The shares of the highest filled and the lowest empty state are means over any states that are degenerate with them. Those within 0.3 eV can differ, since a flatter band nearby can outweigh that state.", "These states are calculated without spin–orbit coupling, which would split Sb 5p.", "The remaining notes are on the crystal's structure and ground state.", "With spin–orbit coupling a gap in r²SCAN is usually too narrow, so it needn't be nearer the real one than the gap without."], "caution": "Some of these results are doubtful; see the notes after them.", "values": {"filled_shells": {"Zn 3d": {"electrons_per_atom": 10.0, "centre_eV": -7.95, "lower_mark_eV": -8.1, "upper_mark_eV": -7.7}, "Sb 5s": {"electrons_per_atom": 1.7, "centre_eV": -9.86, "lower_mark_eV": -10.9, "upper_mark_eV": -5.4}, "Sb 5p": {"electrons_per_atom": 4.6, "centre_eV": -3.04, "lower_mark_eV": -5.9, "upper_mark_eV": -1.2}}, "shares_within_0.3_eV_of_the_valence_band_top_percent": {"Sb 5p": 92, "Zn 3d": 3, "the rest": 5}, "shares_within_0.3_eV_of_the_conduction_band_bottom_percent": {"Sb 5p": 14, "Sb 5s": 7, "Zn 3d": 1, "the rest": 79}, "shares_of_the_highest_filled_state_percent": {"Sb 5p": 92, "Zn 3d": 3, "the rest": 5}, "shares_of_the_lowest_empty_state_percent": {"Sb 5s": 16, "Sb 5p": 12, "the rest": 71}}, "structure": {"cell": {"a": 4.42, "c": 7.171}, "sites": [["Li", "2a", 0, 0, 0], ["Zn", "2b", "1/3", "2/3", 0.167], ["Sb", "2b", "1/3", "2/3", 0.7844]], "relaxed_in": "r²SCAN", "starting_structure": "a calculated one from the Materials Project"}, "ground_state": {"method": "r²SCAN", "program": "our DFT code", "energy_above_hull_meV_per_atom": 0, "magnetic_order": "none"}, "notes_on_the_results": {"notes": ["The rest of the states lies in shells that aren't named, such as most elements' outer s, or in no orbital, as between the atoms. At the conduction-band bottom it is so large that the named shells are a poor description. Most metals' empty p shells aren't projected on, so their neighbours' counts and shares take in part of that weight.", "The remaining notes are on the crystal's structure and ground state.", "Without spin–orbit coupling, a narrow gap in r²SCAN of a compound of Sb, Te, Hg or Tl can be too wide as well as too narrow."]}, "run_times": {"this_property": ["Our DFT code, r²SCAN single point with density of states (6 atoms, 256 k-points, 1,800-point k-mesh for the density of states): 21 s on 4 vCPUs (AMD EPYC)."]}}